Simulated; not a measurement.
{"formula": "CrNb2S6", "space_group": "C2/m", "property": "magnetic moments under pressure", "method": {"name": "r²SCAN+rVV10, from cells of slightly less and more volume with the shape and atoms relaxed, at 0 K", "program": "dft", "known_error": "In our tests of r²SCAN on three strongly magnetic metals, the net moment's fall with pressure was within 12% of the measured one in two of them, but three times too small in YFe₂, and in 29 crystals whose d ln m/d ln V was 1 or more, another meta-GGA found no magnetic order in half, and typically differed by a factor of two in the rest."}, "notes": ["Its molecules, chains or layers are only weakly bound to one another, so the modulus, and any slope per GPa, is rough.", "The remaining notes are on the crystal's structure and ground state.", "Without a U, r²SCAN+rVV10 can turn an insulating sulfide or selenide with moments into a metal, as r²SCAN did GaV₄S₈ in our tests, though most such metals had no gap in HSE06 either.", "r²SCAN+rVV10 can give a metal moments that are too large, or that the real one lacks, and can choose the wrong order."], "caution": "The crystal's structure or ground state is in some doubt; see the notes after the results.", "structure": {"cell": {"a": 15.398, "b": 3.391, "c": 7.18, "beta": 107.96}, "sites": [["Cr", "2a", 0, 0, 0], ["Nb", "4i", 0.3429, 0, 0.6737], ["S", "4i", 0.1631, 0, 0.0827], ["S", "4i", 0.1685, 0, 0.5831], ["S", "4i", 0.4953, 0, 0.2339]], "relaxed_in": "r²SCAN+rVV10", "starting_structure": "a calculated one from the Alexandria database"}, "values": {"log_moment_slope_with_log_volume": 0.36, "hydrostatic_bulk_modulus_GPa": 33.2}, "ground_state": {"method": "r²SCAN+rVV10", "program": "dft", "energy_above_hull_meV_per_atom": 52, "magnetic_order": "ferromagnetic", "kind_of_order_is_decided_in_this_method": false}, "notes_on_the_results": {"notes": ["With 2% less and more volume (steps of 0.02 in ln V), and the shape and atoms relaxed, in the same magnetic order, the pressure changes by +0.74 and −0.58 GPa, which is a bulk modulus of 33.2 GPa. Each 1% of volume changes a by 0.52%, b by 0.13% and c by 0.52%, and the angles too.", "The integral of the spin density's size, which is 0.38 μB per atom, changes by −0.73% when squeezed and by +0.71% when stretched, so d ln m/d ln V is 0.36. The net moment changes by +0.007 and −0.007 μB per formula unit.", "The remaining notes are on the crystal's structure and ground state.", "The magnetic order is undecided, since the lowest states are too close to rank with confidence."]}, "run_times": {"this_property": ["r²SCAN+rVV10 relaxation in a fixed cell, 9 runs (9 atoms, 525 k-points, spin-polarised): from 24 s (3 steps) to 42 s (5 steps) on 16 vCPUs (AMD EPYC), summing to 5.1 min."]}}